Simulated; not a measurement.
{"formula": "Zr3Ni4Ge2Si2", "space_group": "Immm", "property": "plasma frequency and Fermi velocity", "method": {"name": "r²SCAN", "program": "The DFT code and BoltzTraP2 26.3.1", "known_error": "In our tests on 28 metals, its plasma frequencies missed the measured ones by 13% in the median and were mostly too high, most of all in the magnets Fe and FeSn, at 1.7 and 2.6 times the measured."}, "notes": ["BoltzTraP2 interpolated the bands from 10774 irreducible k-points. The sums over the Fermi surface are at 300 K, without spin–orbit coupling. The plasma frequency is Drude's, unscreened. All electrons are taken to have one mean free path λ, which isn't calculated. Correlations that make electrons heavier are left out."], "values": {"plasma_frequency_eV": 1.6, "rms_fermi_velocity_1e5_m_per_s": 2.87, "resistivity_times_mean_free_path_1e-16_ohm_m2": 74.3, "lowest_plasma_frequency_eV": 0.94, "highest_plasma_frequency_eV": 1.95, "resistivity_times_mean_free_path_along_best_axis_1e-16_ohm_m2": 55.4, "resistivity_times_mean_free_path_along_worst_axis_1e-16_ohm_m2": 143}, "structure": {"cell": {"a": 3.874, "b": 6.43, "c": 12.827}, "sites": [["Zr", "2a", 0, 0, 0], ["Zr", "4j", 0.5, 0, 0.3712], ["Ni", "8l", 0, 0.3017, 0.3187], ["Ge", "4h", 0, 0.2, 0.5], ["Si", "4i", 0, 0, 0.2134]], "relaxed_in": "r²SCAN", "starting_structure": "a calculated one from the Open Quantum Materials Database"}, "ground_state": {"method": "r²SCAN", "program": "dft", "energy_above_hull_meV_per_atom": 0, "magnetic_order": "none"}, "notes_on_the_results": {"notes": ["The plasma frequency is 1.95 eV along a, 1.72 along b and 0.94 along c, with a root mean square of 1.60. On their own k-mesh, these sums have 0.17 states per eV and atom at the Fermi level.", "The resistivity times λ is 55.4 × 10⁻¹⁶ Ω m² along a, 65.2 along b and 143 along c, with a harmonic mean of 74.3."]}, "run_times": {"this_property": ["r²SCAN single point with band energies, 23 runs (11 atoms, 288 k-points): from 10 s (bands at 93 k-points) to 33 s (bands at 1,197 k-points) on 16 vCPUs (AMD EPYC), summing to 8.9 min.", "BoltzTraP2, band interpolation and Boltzmann transport, 4 runs (11 atoms): from 3 s (6 bands, 93 irreducible k-points) to 11 s (6 bands, 1,483 irreducible k-points) on 4 vCPUs (AMD EPYC), summing to 21 s.", "BoltzTraP2, band interpolation and Boltzmann transport, 2 runs (11 atoms, 6 bands): 58 s (4,063 irreducible k-points) and 8.2 min (10,774 irreducible k-points) on 32 vCPUs (AMD EPYC).", "Together these used 7.2 vCPU-hours."]}}